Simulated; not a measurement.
{"material": "amorphous SiO₂/largely crystalline HfO₂ with an oxide layer of 75% Sn and 25% Li", "family": "dipole layers between amorphous silica and largely crystalline hafnia", "design": {"dopant": "Sn", "codopant": "Li", "share": 25}, "added_cations_1e14_per_cm2": {"Li": 1.81, "Sn": 5.44}, "method": "Learned potentials made this structure. NEP89 quenched the two films, and PET-MAD relaxed them, and then, with every mass set to 25 u, melted the middle of the stack at 5000 K, held it at 3200 K for 4.5 ps, cooled it to 1400 K in 9 ps and then to 100 K, and relaxed it. r²SCAN at 500 eV (PAW, Γ point, dipole correction) then relaxed it for up to 12 steps, towards 0.12 eV/Å. Atoms tagged 0 stayed where the potentials put them, and those tagged 2 moved as one body. The undoped stacks' and crystalline oxides' values were calculated beforehand in the DFT code, with the same PAW files. A threshold shift is the vacuum step of a blank, which is the same stack with a layer of HfO₂, less this stack's.", "check_against_measurements": "This method missed its check: for six elements, differences between mean shifts were 0.32 V off, where 0.25 was allowed and predicting no change gives 0.44. That supports a large change's direction, and not its size. The other quantities are unchecked. No measured shift was compared for Li. No measured shift was compared for Sn.", "limits": "There is no silicon channel, gate metal or fixed charge, and the layer was put at the interface by hand. The potentials have no explicit long-range electrostatics. PET-MAD's energies favour large dipoles more than r²SCAN's do, so it probably exaggerates differences between layers. The slab's free faces can set its gap. The melt's height is fixed by an assumed volume for each oxide, which the added thickness mostly repeats.", "note": "This is one small glass. Its step scatters from glass to glass by 0.6 to 1.2 V, depending on the layer, so only the mean of many is a prediction. A state's shares are as the DFT code divides it among the atoms, and another division would give other shares.", "zero_of_the_shifts": "The blank only adds HfO₂ to HfO₂, which should shift nothing, yet its vacuum step lies 0.26 ± 0.05 V from that of the stack with no layer, for an unknown cause. So the zero of these shifts is unsure by about that much, and those from the blank were mostly more negative than the measured ones.", "threshold_shift_of_all_cells_V": {"mean": -0.307, "standard_error": 0.076, "cells": 122, "mean_from_the_stack_with_no_layer": -0.059}, "r2SCAN": {"vacuum_step_hafnia_less_silica_eV": -1.125, "slab_gap_eV": 3.171, "highest_filled_state_shares": {"Si": 0.0, "O": 0.95, "Hf": 0.02, "Sn": 0.02, "Li": 0.01}, "lowest_empty_state_shares": {"Si": 0.03, "O": 0.59, "Hf": 0.02, "Sn": 0.34, "Li": 0.01}, "threshold_shift_V": -0.792, "largest_force_left_eV_per_angstrom": 1.045, "dopants": {"Li": {"effective_coordination_number": 2.37, "oxygen_bond_angstrom": 1.944, "share_of_its_oxygens_on_Si": 0.25, "share_of_its_oxygens_on_Hf": 0.5}, "Sn": {"effective_coordination_number": 4.5, "oxygen_bond_angstrom": 1.992, "share_of_its_oxygens_on_Si": 0.33, "share_of_its_oxygens_on_Hf": 0.58}}, "Si_O_Si_bridges": 42, "oxygens_on_one_Si": 12, "O_O_bonds": 0}, "structure_from_the_learned_potentials": {"cell_angstrom": [10.5, 10.5, 29.0], "elements": "Si Si O O Si O Si O O O O O Si O O O Si O O O O Si O O Si O O O O O Si O O O O O O Si O O Si O O O Si O O O O O O Si O Si O O O Si O Si Si O Si Si Si Si Si O Si O Si O O O O Hf O Hf O O Hf O O Hf Hf Hf O Hf Hf O Hf O O O O O O O O Hf Hf O O O Hf Hf O Hf O O O O O Hf O O Hf Hf O O O Hf O O O O O Hf O O O Hf Hf O O O O Hf Hf Hf O O O O O O O O O Sn O O Sn O Li Sn Li Sn O O Sn O O O Sn", "tags": "111011001010100101001111001110011000111011100111001000000111101000000110222122221111121121111222212122212212221121122211112111211122212211212121111111111111111111111", "positions_angstrom": [[9.625, 5.918, 16.299], [10.25, 4.7, 11.244], [9.422, 7.703, 10.089], [8.092, 8.083, 7.828], [0.084, 2.397, 9.096], [8.464, 8.715, 12.461], [3.524, 4.917, 7.854], [3.116, 3.634, 6.909], [1.768, 9.815, 10.598], [4.098, 6.416, 5.362], [4.106, 2.996, 11.367], [0.769, 2.7, 5.933], [1.703, 9.552, 12.229], [2.774, 8.664, 6.332], [2.64, 6.227, 7.495], [7.77, 1.8, 9.699], [5.498, 5.743, 5.994], [0.011, 3.325, 10.418], [1.29, 6.825, 5.406], [4.812, 10.078, 5.926], [3.414, 7.964, 9.849], [4.443, 4.464, 10.759], [6.825, 9.233, 17.898], [4.173, 0.014, 10.749], [6.309, 0.128, 6.12], [5.06, 5.32, 7.501], [3.934, 0.878, 15.054], [5.055, 9.268, 13.733], [3.486, 4.64, 9.432], [6.863, 2.955, 7.563], [2.055, 2.389, 6.889], [5.334, 1.88, 9.596], [2.761, 0.0, 12.998], [10.346, 6.828, 7.747], [1.585, 2.335, 8.447], [8.13, 5.674, 8.841], [0.269, 9.817, 12.861], [8.69, 0.668, 10.364], [5.2, 1.149, 12.642], [6.619, 6.899, 5.938], [9.184, 10.095, 13.044], [10.098, 0.907, 9.562], [7.046, 7.151, 10.796], [3.594, 10.123, 8.361], [2.75, 7.057, 6.101], [8.632, 5.018, 11.247], [6.039, 4.719, 10.446], [7.903, 9.752, 10.155], [6.418, 1.572, 5.361], [9.166, 7.465, 5.506], [8.85, 0.821, 11.975], [3.431, 10.082, 6.755], [10.021, 4.987, 5.996], [7.791, 7.989, 6.221], [2.642, 0.963, 6.391], [6.151, 4.342, 5.387], [6.517, 0.387, 7.705], [4.252, 0.194, 13.625], [2.117, 8.002, 12.488], [3.213, 9.581, 9.839], [4.732, 1.502, 11.083], [9.66, 3.036, 7.916], [7.404, 5.598, 10.338], [9.029, 7.041, 8.667], [10.364, 6.546, 6.136], [6.956, 3.012, 5.93], [6.589, 1.735, 8.591], [8.534, 3.008, 5.534], [9.867, 3.431, 6.341], [0.854, 2.022, 14.266], [8.163, 8.34, 10.928], [7.341, 9.453, 5.668], [6.08, 7.394, 23.633], [8.472, 9.143, 21.626], [3.272, 0.393, 23.581], [5.656, 3.791, 18.271], [5.75, 2.144, 21.822], [9.889, 0.39, 22.111], [6.079, 0.394, 23.633], [3.222, 9.145, 21.624], [0.42, 7.509, 18.347], [1.609, 9.048, 18.049], [1.81, 3.849, 19.785], [2.994, 2.171, 19.477], [0.387, 3.867, 18.295], [7.223, 9.143, 23.211], [4.021, 5.285, 17.867], [8.256, 2.119, 19.488], [4.638, 7.394, 22.106], [6.594, 5.63, 18.103], [2.989, 9.128, 19.502], [1.715, 2.345, 17.753], [6.853, 2.087, 17.893], [5.75, 5.643, 21.821], [3.222, 2.145, 21.624], [0.83, 0.39, 23.637], [3.222, 5.647, 21.624], [0.83, 0.338, 16.306], [8.52, 3.895, 23.585], [8.078, 5.66, 19.545], [1.975, 5.641, 23.211], [6.079, 3.895, 23.635], [0.5, 9.142, 21.823], [5.544, 4.093, 15.986], [7.224, 5.643, 23.212], [1.975, 2.141, 23.211], [1.396, 5.669, 18.068], [7.224, 2.143, 23.212], [0.83, 3.892, 23.639], [3.27, 3.894, 23.579], [7.1, 7.466, 19.692], [4.382, 7.31, 19.806], [8.471, 2.145, 21.627], [5.664, 7.546, 18.146], [9.571, 9.239, 17.979], [3.271, 7.394, 23.582], [9.887, 7.391, 22.112], [4.638, 3.895, 22.107], [4.376, 0.418, 19.996], [7.1, 3.829, 19.746], [9.621, 3.942, 19.925], [2.883, 5.632, 19.541], [0.499, 5.642, 21.825], [5.35, 7.036, 16.168], [9.6, 7.382, 19.931], [1.87, 7.379, 19.868], [0.499, 2.142, 21.826], [5.627, 0.405, 18.384], [4.396, 3.876, 19.946], [1.869, 0.467, 19.629], [0.831, 7.391, 23.636], [1.976, 9.14, 23.21], [9.887, 3.891, 22.112], [10.381, 4.472, 16.001], [8.52, 7.394, 23.586], [8.521, 0.392, 23.584], [7.078, 0.407, 19.803], [8.23, 9.184, 19.485], [4.639, 0.395, 22.108], [2.19, 1.709, 15.722], [5.75, 9.144, 21.821], [9.618, 0.398, 19.968], [8.471, 5.646, 21.626], [6.05, 5.98, 13.524], [3.841, 5.604, 11.736], [10.471, 7.262, 16.305], [9.317, 5.597, 17.902], [9.668, 2.131, 18.027], [0.76, 5.798, 10.592], [10.128, 3.465, 14.29], [8.124, 3.251, 14.432], [4.351, 9.245, 18.015], [0.378, 0.372, 18.226], [8.763, 10.421, 14.525], [9.962, 9.47, 15.809], [6.951, 4.836, 14.82], [7.764, 1.369, 14.938], [2.408, 6.738, 11.039], [8.332, 6.074, 15.375], [0.129, 4.595, 12.807], [3.739, 5.139, 15.918], [3.221, 6.449, 14.563], [2.6, 3.653, 15.558], [4.348, 2.069, 17.973], [4.907, 7.428, 14.285]]}, "structure_after_r2SCAN": {"cell_angstrom": [10.5, 10.5, 29.0], "elements": "Si Si O O Si O Si O O O O O Si O O O Si O O O O Si O O Si O O O O O Si O O O O O O Si O O Si O O O Si O O O O O O Si O Si O O O Si O Si Si O Si Si Si Si Si O Si O Si O O O O Hf O Hf O O Hf O O Hf Hf Hf O Hf Hf O Hf O O O O O O O O Hf Hf O O O Hf Hf O Hf O O O O O Hf O O Hf Hf O O O Hf O O O O O Hf O O O Hf Hf O O O O Hf Hf Hf O O O O O O O O O Sn O O Sn O Li Sn Li Sn O O Sn O O O Sn", "tags": "111011001010100101001111001110011000111011100111001000000111101000000110222122221111121121111222212122212212221121122211112111211122212211212121111111111111111111111", "positions_angstrom": [[10.562, 5.745, 15.919], [10.398, 4.692, 11.189], [9.469, 7.691, 10.083], [8.092, 8.083, 7.828], [0.088, 2.376, 9.074], [8.642, 8.717, 12.501], [3.524, 4.917, 7.854], [3.116, 3.634, 6.909], [1.876, 9.802, 10.683], [4.098, 6.416, 5.362], [4.19, 2.973, 11.386], [0.769, 2.7, 5.933], [1.907, 9.486, 12.312], [2.774, 8.664, 6.332], [2.64, 6.227, 7.495], [7.744, 1.742, 9.731], [5.498, 5.743, 5.994], [0.071, 3.29, 10.392], [1.29, 6.825, 5.406], [4.812, 10.078, 5.926], [3.493, 7.957, 9.848], [4.542, 4.439, 10.767], [7.754, 9.004, 17.602], [4.236, 0.031, 10.71], [6.309, 0.128, 6.12], [5.06, 5.32, 7.501], [4.544, 0.616, 14.917], [5.476, 9.05, 13.35], [3.553, 4.654, 9.45], [6.863, 2.955, 7.563], [2.055, 2.389, 6.889], [5.304, 1.926, 9.519], [3.062, -0.143, 13.095], [10.346, 6.828, 7.747], [1.585, 2.335, 8.447], [8.13, 5.674, 8.841], [0.464, 9.786, 12.904], [8.722, 0.631, 10.354], [5.485, 1.058, 12.458], [6.619, 6.899, 5.938], [9.384, 10.105, 13.037], [10.095, 0.88, 9.502], [7.148, 7.109, 10.902], [3.594, 10.123, 8.361], [2.75, 7.057, 6.101], [8.783, 5.001, 11.227], [6.137, 4.678, 10.469], [7.932, 9.714, 10.206], [6.418, 1.572, 5.361], [9.166, 7.465, 5.506], [9.021, 0.791, 11.945], [3.431, 10.082, 6.755], [10.021, 4.987, 5.996], [7.791, 7.989, 6.221], [2.642, 0.963, 6.391], [6.151, 4.342, 5.387], [6.517, 0.387, 7.705], [4.694, -0.022, 13.449], [2.226, 7.905, 12.508], [3.278, 9.569, 9.847], [4.831, 1.499, 11.03], [9.66, 3.036, 7.916], [7.499, 5.562, 10.387], [9.029, 7.041, 8.667], [10.364, 6.546, 6.136], [6.956, 3.012, 5.93], [6.589, 1.735, 8.591], [8.534, 3.008, 5.534], [9.867, 3.431, 6.341], [1.283, 1.898, 13.926], [8.25, 8.318, 10.986], [7.341, 9.453, 5.668], [7.01, 7.166, 23.27], [9.402, 8.915, 21.262], [4.202, 0.165, 23.217], [6.542, 3.531, 17.884], [6.68, 1.916, 21.459], [10.819, 0.162, 21.748], [7.009, 0.166, 23.27], [4.152, 8.916, 21.26], [1.352, 7.305, 17.915], [2.531, 8.882, 17.698], [2.718, 3.652, 19.367], [3.882, 1.928, 19.127], [1.292, 3.62, 17.871], [8.153, 8.915, 22.847], [5.086, 5.379, 17.608], [9.157, 1.898, 19.126], [5.568, 7.165, 21.743], [7.699, 5.3, 17.502], [3.922, 8.891, 19.15], [2.591, 2.053, 17.384], [7.766, 1.828, 17.489], [6.68, 5.415, 21.458], [4.152, 1.916, 21.261], [1.76, 0.162, 23.273], [4.152, 5.418, 21.261], [1.491, 0.14, 15.957], [9.45, 3.666, 23.222], [9.059, 5.398, 19.15], [2.905, 5.412, 22.848], [7.009, 3.666, 23.272], [1.43, 8.914, 21.46], [6.119, 3.982, 15.803], [8.154, 5.414, 22.848], [2.905, 1.913, 22.848], [2.587, 5.338, 17.429], [8.154, 1.914, 22.848], [1.76, 3.663, 23.276], [4.2, 3.665, 23.216], [8.013, 7.133, 19.281], [5.314, 7.14, 19.549], [9.401, 1.916, 21.264], [6.564, 7.274, 17.808], [10.488, 8.949, 17.632], [4.201, 7.166, 23.219], [10.817, 7.163, 21.748], [5.568, 3.666, 21.744], [5.281, 0.155, 19.635], [8.009, 3.61, 19.348], [10.546, 3.746, 19.535], [3.869, 5.407, 19.201], [1.429, 5.413, 21.461], [6.544, 6.98, 15.793], [10.534, 7.159, 19.566], [2.775, 7.085, 19.402], [1.429, 1.914, 21.463], [6.538, 0.134, 18.045], [5.302, 3.678, 19.554], [2.779, 0.236, 19.319], [1.761, 7.163, 23.273], [2.906, 8.912, 22.847], [10.817, 3.663, 21.749], [11.174, 4.227, 15.713], [9.45, 7.166, 23.223], [9.451, 0.164, 23.221], [8.004, 0.194, 19.46], [9.144, 8.91, 19.131], [5.569, 0.167, 21.745], [2.761, 1.518, 15.255], [6.68, 8.916, 21.457], [10.53, 0.162, 19.587], [9.401, 5.417, 21.263], [6.673, 5.819, 13.405], [3.998, 5.606, 11.761], [11.536, 7.001, 15.916], [10.384, 5.484, 17.58], [10.557, 1.937, 17.685], [0.888, 5.792, 10.499], [10.484, 3.264, 14.101], [8.585, 3.295, 14.553], [5.278, 8.955, 17.674], [1.29, 0.135, 17.902], [9.066, 10.503, 14.534], [10.534, 9.508, 15.473], [7.575, 5.072, 14.981], [8.232, 1.496, 15.19], [2.536, 6.694, 11.034], [9.274, 5.997, 15.018], [0.423, 4.545, 12.704], [4.181, 4.934, 15.875], [3.921, 6.511, 14.768], [3.27, 3.431, 15.18], [5.279, 1.839, 17.679], [5.537, 7.28, 14.088]]}, "run_times": ["melt and quench of 2 cells with the learned potential PET-MAD, 64 runs (165 atoms): 2,043 to 7,352 s each on 4 vCPUs (AMD EPYC, Intel Xeon).", "r²SCAN relaxation, 126 runs (165 atoms): 115 to 735 s each on 16 vCPUs (AMD EPYC, Intel Xeon).", "HSE06 single point, 3 runs (165 atoms): 440 to 572 s each on 16 vCPUs (AMD EPYC)."]}